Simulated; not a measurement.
{"formula": "Mg6Pd5In", "space_group": "Immm", "property": "relaxed structure and formation energy", "method": {"name": "r²SCAN", "program": "dft", "known_error": "On alloys and other crystals with few anions or none in our tests, it missed measured formation enthalpies by 0.05 eV per atom and volumes by 1.5% on average. Its competing phases and elements may have used any of our builds. Put on one zero, their energies agreed within 0.13 meV per atom in nine of ten, but about one magnetic run in fifty ended in another state."}, "notes": ["A learned potential took the relaxation's first steps, and DFT finished it. No distortion of lower symmetry was looked for, except any that an order of spins or orbitals brings, so the crystal may be unstable against one.", "The hull is built from a list of measured and predicted phases of these elements, in the same method. Most of those were relaxed by a learned potential and then loosely by DFT, which in a few left the potential's cell as it was.", "In our tests the cohesive energies of 22 transition metals missed by 0.4 eV per atom on average, and a compound carries its elements' errors in proportion.", "The states at the Fermi level are averaged over about 0.1 eV.", "A label such as Mg1 counts that element's sites, in the structure's order.", "The formation energy is relative to hcp Mg, fcc Pd (ferromagnetic in r²SCAN, unlike the real metal; the moments lower that metal by about 10 meV per Pd atom) and tetragonal In.", "Our list of phases has no other structure of this formula, so none was compared."], "values": {"formation_energy_eV_per_atom": -0.617, "energy_above_hull_meV_per_atom": 15, "cohesive_energy_eV_per_atom": 3.38, "band_gap_eV": 0.0, "states_at_fermi_level_per_eV_per_atom": 0.33, "unenhanced_sommerfeld_coefficient_mJ_per_K2_per_mol_of_atoms": 0.77, "density_g_per_cm3": 6.6, "volume_Å3_per_atom": 16.62, "magnetic_order": "none", "dimensions_of_bonding": 3, "is_polar": false, "nearest_neighbours_Å": {"Mg–Pd": 2.69, "Mg–In": 2.88}, "neighbours": {"Mg1": "6 Pd (2 at 2.69, 2 at 2.71 and 2 at 2.79 Å), 2 In at 2.88 Å and 5 Mg (1 at 2.96 and 4 at 3.26 Å)", "Mg2": "7 Pd at 2.74 to 2.85 Å, 1 In at 2.92 Å and 5 Mg (2 at 3.04, 1 at 3.12 and 2 at 3.26 Å)", "Pd1": "8 Mg (4 at 2.69 and 4 at 2.82 Å), 4 Pd at 3.20 Å and 2 In at 3.29 Å", "Pd2": "8 Mg (2 at 2.71 and 6 at 2.74 Å) and 6 Pd (2 at 3.20, 2 at 3.25 and 2 at 3.29 Å)", "Pd3": "8 Mg (2 at 2.75, 2 at 2.79 and 4 at 2.85 Å), 2 In at 3.09 Å and 4 Pd (2 at 3.25 and 2 at 3.29 Å)", "In": "8 Mg (4 at 2.88 and 4 at 2.92 Å) and 6 Pd (4 at 3.09 and 2 at 3.29 Å)"}, "lowest_mixture_of_other_formulas": [{"formula": "MgPd", "space_group": "Pm-3m", "share_of_atoms": 0.667, "formation_energy_eV_per_atom": -0.717, "structure_is_from": "the Materials Project"}, {"formula": "Mg2PdIn", "space_group": "P4/mmm", "share_of_atoms": 0.333, "formation_energy_eV_per_atom": -0.461, "structure_is_from": "Alexandria"}], "energy_above_that_mixture_meV_per_atom": 15}, "structure": {"cell": {"a": 4.499, "b": 6.571, "c": 13.496}, "sites": [["Mg", "4g", 0, 0.2251, 0], ["Mg", "8l", 0, 0.2629, 0.3257], ["Pd", "2b", 0, 0.5, 0.5], ["Pd", "4i", 0, 0, 0.1685], ["Pd", "4j", 0.5, 0, 0.3426], ["In", "2c", 0.5, 0.5, 0]], "relaxed_in": "r²SCAN", "before_relaxation": {"source": "a calculated one from the Alexandria database", "space_group": "Immm", "cell": {"a": 4.457, "b": 6.891, "c": 13.337}, "sites": [["Mg", "4g", 0, 0.2214, 0], ["Mg", "8l", 0, 0.2657, 0.3265], ["Pd", "2b", 0, 0.5, 0.5], ["Pd", "4i", 0, 0, 0.1714], ["Pd", "4j", 0.5, 0, 0.344], ["In", "2c", 0.5, 0.5, 0]]}}, "notes_on_the_results": {"notes": ["The relaxed crystal is itself among the listed phases, one from Alexandria.", "No lower state came from starting with parallel spins."]}, "run_times": {"relaxation_and_ground_state": ["The learned potential PET-MAD, first guess at the structure, which DFT may not use (12 atoms): 12 s on 4 vCPUs (AMD EPYC).", "r²SCAN single point, 5 runs (12 atoms): from 9 s (160 k-points, light settings) to 18 s (432 k-points) on 4 vCPUs (AMD EPYC), summing to 68 s.", "r²SCAN relaxation, 2 runs (12 atoms): 12 s (192 k-points, 5 steps) and 18 s (432 k-points, 6 steps) on 16 vCPUs (AMD EPYC).", "r²SCAN single point with band energies (12 atoms, 240 k-points, bands at 194 k-points): 15 s on 16 vCPUs (AMD EPYC).", "Together these used 17 vCPU-minutes."]}}